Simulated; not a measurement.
{"material": "amorphous SiO₂/largely crystalline HfO₂ with an oxide layer of 75% Y and 25% Sr", "family": "dipole layers between amorphous silica and largely crystalline hafnia", "design": {"dopant": "Sr", "codopant": "Y", "share": 75}, "added_cations_1e14_per_cm2": {"Sr": 1.81, "Y": 5.44}, "method": "Learned potentials made this structure. NEP89 quenched the two films, and PET-MAD relaxed them, and then, with every mass set to 25 u, melted the middle of the stack at 5000 K, held it at 3200 K for 4.5 ps, cooled it to 1400 K in 9 ps and then to 100 K, and relaxed it. r²SCAN at 500 eV (PAW, Γ point, dipole correction) then relaxed it for up to 12 steps, towards 0.12 eV/Å. Atoms tagged 0 stayed where the potentials put them, and those tagged 2 moved as one body. The undoped stacks' and crystalline oxides' values were calculated beforehand in the DFT code, with the same PAW files. A threshold shift is the vacuum step of a blank, which is the same stack with a layer of HfO₂, less this stack's.", "check_against_measurements": "This method missed its check: for six elements, differences between mean shifts were 0.32 V off, where 0.25 was allowed and predicting no change gives 0.44. That supports a large change's direction, and not its size. The other quantities are unchecked. Measured with Sr alone, in other stacks: the most negative of five caps of unknown dose (Kirsch et al., Applied Physics Letters, 2008), whose shifts were 0.25 to 0.6 V in size (Sivasubramani et al., VLSI Symposium 2007). Measured with Y alone, in other stacks: −0.14 V for 0.1 nm of its oxide, and −0.22 V for 0.7 nm (Zheng et al., IEEE Transactions on Electron Devices, 2022).", "limits": "There is no silicon channel, gate metal or fixed charge, and the layer was put at the interface by hand. The potentials have no explicit long-range electrostatics. PET-MAD's energies favour large dipoles more than r²SCAN's do, so it probably exaggerates differences between layers. The slab's free faces can set its gap. The melt's height is fixed by an assumed volume for each oxide, which the added thickness mostly repeats.", "note": "This is one small glass. Its step scatters from glass to glass by 0.6 to 1.2 V, depending on the layer, so only the mean of many is a prediction. A state's shares are as the DFT code divides it among the atoms, and another division would give other shares.", "zero_of_the_shifts": "The blank only adds HfO₂ to HfO₂, which should shift nothing, yet its vacuum step lies 0.26 ± 0.05 V from that of the stack with no layer, for an unknown cause. So the zero of these shifts is unsure by about that much, and those from the blank were mostly more negative than the measured ones.", "threshold_shift_of_all_cells_V": {"mean": -0.587, "standard_error": 0.08, "cells": 128, "mean_from_the_stack_with_no_layer": -0.322}, "r2SCAN": {"vacuum_step_hafnia_less_silica_eV": -1.466, "slab_gap_eV": 4.016, "highest_filled_state_shares": {"Si": 0.01, "O": 0.95, "Hf": 0.02, "Y": 0.02, "Sr": 0.0}, "lowest_empty_state_shares": {"Si": 0.0, "O": 0.47, "Hf": 0.47, "Y": 0.06, "Sr": 0.0}, "threshold_shift_V": -0.15, "largest_force_left_eV_per_angstrom": 0.074, "dopants": {"Sr": {"effective_coordination_number": 6.04, "oxygen_bond_angstrom": 2.582, "share_of_its_oxygens_on_Si": 0.79, "share_of_its_oxygens_on_Hf": 0.36}, "Y": {"effective_coordination_number": 5.11, "oxygen_bond_angstrom": 2.251, "share_of_its_oxygens_on_Si": 0.61, "share_of_its_oxygens_on_Hf": 0.5}}, "Si_O_Si_bridges": 39, "oxygens_on_one_Si": 18, "O_O_bonds": 0}, "structure_from_the_learned_potentials": {"cell_angstrom": [10.5, 10.5, 29.0], "elements": "Si O Si O O O O O O Si O O O O Si Si O Si O Si O O O O Si O Si Si O O Si O O Si Si Si O O O Si O Si O O O Si Si Si Si O O O O O O O O O O O Si Si O O Si O O Si O O O O Hf O O O O O O O O O O O Hf Hf Hf O Hf O O O O O Hf Hf O O Hf O Hf O O O Hf O O O O Hf Hf O O Hf O O O O Hf Hf O O Hf Hf O O Hf O O Hf O O O Hf Hf O O O Hf O Hf O Hf O Y O O O O Y Y Y Y Sr O O O Y O Sr O O O", "tags": "1110101011001010111000011000011000001001101011011110011011100010000111001111212221121112122211122121222212112221222121112112111221111221122122221111111111111111111", "positions_angstrom": [[7.044, 1.201, 13.08], [10.374, 0.77, 10.212], [4.271, 6.974, 15.029], [9.895, 1.526, 6.145], [5.869, 1.411, 11.952], [2.95, 8.216, 5.423], [4.209, 0.072, 20.247], [3.954, 6.67, 8.848], [9.899, 5.772, 10.967], [9.375, 4.375, 16.763], [7.539, 0.433, 5.376], [5.524, 9.154, 5.348], [4.694, 8.518, 15.012], [8.316, 4.594, 7.788], [9.15, 0.092, 11.137], [4.426, 3.384, 8.671], [5.129, 3.948, 12.656], [7.138, 4.915, 8.837], [1.72, 2.385, 10.563], [0.412, 2.685, 6.688], [1.203, 8.597, 7.334], [1.874, 0.763, 8.312], [1.94, 2.366, 6.272], [6.732, 6.476, 8.916], [6.3, 7.156, 10.333], [10.326, 4.081, 6.123], [7.068, 9.426, 5.818], [8.041, 10.284, 8.418], [0.317, 2.795, 8.317], [5.684, 8.59, 9.82], [1.936, 2.638, 12.171], [9.375, 7.399, 7.368], [2.1, 6.208, 6.917], [9.219, 7.242, 5.751], [4.06, 9.236, 6.077], [2.875, 1.327, 7.122], [9.686, 5.326, 18.085], [3.12, 4.274, 8.342], [8.546, 5.795, 5.426], [8.364, 5.62, 11.422], [8.457, 1.094, 12.238], [1.636, 7.568, 6.144], [6.638, 10.295, 13.819], [5.764, 4.244, 8.317], [7.636, 4.57, 10.352], [4.799, 2.638, 11.809], [8.265, 1.59, 6.253], [4.187, 8.324, 9.122], [0.63, 6.647, 10.478], [4.534, 2.977, 10.244], [7.954, 10.231, 10.037], [0.289, 7.352, 5.218], [3.415, 0.221, 6.078], [1.653, 7.113, 11.628], [3.193, 9.05, 10.138], [9.588, 9.929, 8.082], [7.658, 7.107, 11.227], [3.445, 1.948, 12.459], [9.872, 9.461, 11.968], [7.849, 1.303, 7.832], [10.303, 8.498, 8.132], [2.657, 5.803, 8.392], [1.424, 5.772, 9.399], [7.112, 9.356, 7.45], [8.732, 4.411, 6.244], [4.313, 8.902, 7.629], [8.168, 8.371, 5.217], [0.921, 1.683, 9.343], [2.076, 4.18, 12.522], [0.125, 8.022, 9.663], [4.19, 2.051, 7.768], [7.878, 3.098, 5.752], [2.531, 9.459, 19.672], [3.203, 2.833, 16.313], [0.16, 4.308, 15.797], [9.152, 2.835, 17.365], [0.717, 4.334, 23.782], [2.725, 9.78, 13.19], [4.219, 4.334, 23.782], [0.718, 9.583, 23.783], [9.47, 1.925, 21.773], [0.944, 0.948, 16.085], [4.07, 2.949, 19.274], [7.719, 9.582, 23.782], [4.321, 1.708, 17.533], [2.472, 3.973, 19.844], [6.063, 4.06, 19.491], [4.22, 9.583, 23.783], [0.707, 6.783, 18.763], [5.97, 9.9, 21.963], [5.967, 1.927, 21.773], [9.47, 9.9, 21.962], [7.525, 8.196, 19.469], [7.71, 5.309, 20.084], [9.388, 9.277, 19.676], [2.468, 8.432, 23.354], [4.216, 7.143, 23.72], [2.307, 5.25, 18.17], [9.47, 3.183, 23.355], [5.299, 6.142, 14.106], [4.219, 5.768, 22.252], [7.721, 4.333, 23.783], [7.721, 7.141, 23.723], [4.22, 1.893, 23.73], [5.962, 9.517, 19.802], [2.469, 4.652, 21.964], [4.484, 8.225, 19.387], [6.062, 2.769, 17.694], [9.47, 4.647, 21.96], [5.969, 3.182, 23.356], [9.47, 8.432, 23.354], [7.597, 2.769, 19.636], [0.719, 7.141, 23.727], [4.22, 0.521, 22.257], [2.463, 7.178, 21.769], [2.333, 7.862, 18.237], [0.72, 1.892, 23.729], [7.724, 0.16, 20.114], [4.038, 6.549, 18.44], [6.198, 9.824, 15.828], [2.471, 1.93, 21.775], [4.589, 0.596, 15.844], [7.65, 1.367, 18.066], [2.469, 3.184, 23.358], [0.684, 8.282, 20.084], [0.821, 0.211, 20.034], [7.729, 6.809, 17.93], [5.97, 4.65, 21.965], [5.97, 7.176, 21.771], [0.764, 1.17, 18.039], [9.603, 7.852, 18.135], [5.922, 0.084, 18.068], [0.955, 2.894, 19.076], [7.72, 0.518, 22.256], [0.719, 5.77, 22.253], [0.768, 5.358, 20.222], [2.653, 0.376, 18.181], [7.719, 1.891, 23.725], [0.721, 0.52, 22.256], [5.963, 5.706, 18.273], [7.721, 5.767, 22.254], [9.472, 7.175, 21.771], [5.969, 8.433, 23.353], [2.47, 9.904, 21.966], [9.431, 3.838, 19.849], [8.018, 5.105, 16.228], [2.821, 6.45, 14.409], [5.102, 6.702, 11.306], [4.132, 5.36, 20.123], [6.775, 4.57, 14.252], [2.637, 0.832, 14.642], [2.304, 4.74, 15.902], [1.494, 9.316, 11.557], [4.917, 9.264, 12.316], [9.477, 0.232, 18.266], [7.253, 2.429, 14.079], [4.104, 6.24, 16.477], [3.56, 5.712, 12.433], [7.705, 0.602, 16.214], [9.611, 1.758, 14.755], [1.053, 1.808, 13.232], [8.244, 5.089, 12.902], [6.927, 8.09, 16.72]]}, "structure_after_r2SCAN": {"cell_angstrom": [10.5, 10.5, 29.0], "elements": "Si O Si O O O O O O Si O O O O Si Si O Si O Si O O O O Si O Si Si O O Si O O Si Si Si O O O Si O Si O O O Si Si Si Si O O O O O O O O O O O Si Si O O Si O O Si O O O O Hf O O O O O O O O O O O Hf Hf Hf O Hf O O O O O Hf Hf O O Hf O Hf O O O Hf O O O O Hf Hf O O Hf O O O O Hf Hf O O Hf Hf O O Hf O O Hf O O O Hf Hf O O O Hf O Hf O Hf O Y O O O O Y Y Y Y Sr O O O Y O Sr O O O", "tags": "1110101011001010111000011000011000001001101011011110011011100010000111001111212221121112122211122121222212112221222121112112111221111221122122221111111111111111111", "positions_angstrom": [[7.038, 1.194, 12.967], [10.422, 0.76, 10.209], [4.291, 6.952, 14.761], [9.895, 1.526, 6.145], [5.885, 1.403, 11.823], [2.95, 8.216, 5.423], [4.3, 0.103, 19.829], [3.954, 6.67, 8.848], [9.873, 5.747, 10.952], [9.416, 4.35, 16.407], [7.539, 0.433, 5.376], [5.524, 9.154, 5.348], [4.662, 8.49, 14.996], [8.316, 4.594, 7.788], [9.175, 0.093, 11.109], [4.426, 3.384, 8.671], [5.022, 3.888, 12.66], [7.134, 4.925, 8.806], [1.683, 2.52, 10.552], [0.412, 2.685, 6.688], [1.203, 8.597, 7.334], [1.874, 0.763, 8.312], [1.94, 2.366, 6.272], [6.795, 6.503, 8.805], [6.324, 7.117, 10.231], [10.326, 4.081, 6.123], [7.068, 9.426, 5.818], [8.041, 10.284, 8.418], [0.317, 2.795, 8.317], [5.678, 8.565, 9.812], [1.943, 2.547, 12.175], [9.375, 7.399, 7.368], [2.1, 6.208, 6.917], [9.219, 7.242, 5.751], [4.06, 9.236, 6.077], [2.875, 1.327, 7.122], [9.826, 5.338, 17.664], [3.12, 4.274, 8.342], [8.546, 5.795, 5.426], [8.329, 5.623, 11.401], [8.478, 1.142, 12.161], [1.636, 7.568, 6.144], [6.682, 10.246, 13.638], [5.764, 4.244, 8.317], [7.596, 4.588, 10.328], [4.779, 2.586, 11.77], [8.265, 1.59, 6.253], [4.182, 8.312, 9.111], [0.594, 6.63, 10.455], [4.494, 3.016, 10.24], [7.968, 10.221, 10.032], [0.289, 7.352, 5.218], [3.415, 0.221, 6.078], [1.621, 7.077, 11.603], [3.183, 9.015, 10.132], [9.588, 9.929, 8.082], [7.648, 7.116, 11.173], [3.442, 1.823, 12.343], [9.861, 9.456, 11.954], [7.849, 1.303, 7.832], [10.303, 8.498, 8.132], [2.657, 5.803, 8.392], [1.429, 5.748, 9.409], [7.112, 9.356, 7.45], [8.732, 4.411, 6.244], [4.313, 8.902, 7.629], [8.168, 8.371, 5.217], [0.938, 1.707, 9.346], [2.118, 4.013, 12.834], [0.106, 8.007, 9.657], [4.19, 2.051, 7.768], [7.878, 3.098, 5.752], [2.648, 9.44, 19.254], [3.163, 2.738, 16.058], [0.128, 4.189, 15.367], [9.209, 2.841, 17.085], [0.8, 4.428, 23.357], [2.801, 9.618, 13.117], [4.302, 4.429, 23.357], [0.801, 9.678, 23.358], [9.553, 2.019, 21.348], [0.901, 0.86, 15.822], [4.156, 3.01, 18.942], [7.801, 9.677, 23.357], [4.375, 1.678, 17.243], [2.535, 4.067, 19.426], [6.09, 4.033, 19.11], [4.303, 9.677, 23.357], [0.814, 6.816, 18.294], [6.052, 9.995, 21.538], [6.05, 2.022, 21.348], [9.553, 9.994, 21.537], [7.647, 8.213, 19.207], [7.846, 5.435, 19.632], [9.479, 9.262, 19.32], [2.551, 8.527, 22.928], [4.298, 7.237, 23.295], [2.369, 5.266, 17.731], [9.552, 3.278, 22.93], [5.322, 6.33, 13.689], [4.302, 5.862, 21.827], [7.804, 4.428, 23.358], [7.804, 7.236, 23.298], [4.303, 1.988, 23.305], [6.038, 9.469, 19.449], [2.551, 4.746, 21.539], [4.551, 8.233, 18.948], [6.126, 2.749, 17.378], [9.552, 4.742, 21.535], [6.052, 3.277, 22.931], [9.552, 8.526, 22.929], [7.675, 2.841, 19.319], [0.802, 7.236, 23.302], [4.303, 0.615, 21.832], [2.546, 7.273, 21.344], [2.442, 7.877, 17.761], [0.802, 1.987, 23.303], [7.766, 0.208, 19.714], [4.116, 6.533, 17.969], [6.263, 9.781, 15.662], [2.554, 2.025, 21.35], [4.688, 0.618, 15.552], [7.721, 1.36, 17.788], [2.552, 3.279, 22.932], [0.812, 8.312, 19.631], [0.941, 0.243, 19.665], [7.825, 6.735, 17.717], [6.053, 4.745, 21.54], [6.053, 7.27, 21.346], [0.83, 1.194, 17.746], [9.659, 7.857, 17.778], [5.983, 0.068, 17.733], [1.032, 2.942, 18.732], [7.803, 0.612, 21.83], [0.801, 5.864, 21.828], [0.854, 5.449, 19.804], [2.723, 0.353, 17.778], [7.802, 1.986, 23.3], [0.803, 0.614, 21.831], [6.018, 5.668, 17.928], [7.804, 5.861, 21.828], [9.555, 7.27, 21.346], [6.052, 8.527, 22.928], [2.553, 9.998, 21.54], [9.522, 3.891, 19.446], [8.028, 5.074, 15.977], [2.831, 6.489, 14.143], [5.121, 6.509, 11.087], [4.168, 5.456, 19.711], [6.649, 4.58, 14.159], [2.66, 0.656, 14.548], [2.272, 4.58, 15.329], [1.488, 9.304, 11.544], [4.97, 9.136, 12.261], [9.56, 0.254, 17.969], [7.181, 2.433, 13.96], [4.263, 5.952, 16.053], [3.526, 5.671, 12.211], [7.806, 0.544, 15.967], [9.605, 1.728, 14.523], [1.053, 1.552, 13.049], [8.181, 5.084, 12.872], [6.933, 8.051, 16.564]]}, "run_times": ["melt and quench of 2 cells with the learned potential PET-MAD, 64 runs (163 atoms): 2,223 to 6,086 s each on 4 vCPUs (AMD EPYC, Intel Xeon).", "r²SCAN relaxation, 128 runs (163 atoms): 107 to 1,267 s each on 16 vCPUs (AMD EPYC, Intel Xeon).", "HSE06 single point, 4 runs (163 atoms): 440 to 743 s each on 16 vCPUs (AMD EPYC)."]}